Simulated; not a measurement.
{"formula": "AcGaWO6", "space_group": "P312", "property": "spin–orbit splittings at the band edges", "method": {"name": "r²SCAN with spin–orbit coupling", "program": "dft", "known_error": "In our tests on 11 semiconductors with no atom heavier than tellurium, r²SCAN's split-off energies were typically 5% under the measured ones (in Carrier and Wei, arXiv:cond-mat/0403409), while its gaps are usually too narrow, and its spin splittings have had only one test against measurement (Sakano et al., arXiv:1205.3005)."}, "notes": ["The bands, and so the gap, were made self-consistent with spin–orbit coupling, with no atom moved.", "Coordinates of k are in the reciprocal axes of the conventional cell.", "The remaining notes are on the crystal's structure and ground state.", "In a wide-gap oxide of Ti, V, Nb, Ta, Mo or W, the gap in r²SCAN is typically 0 to 15% below the measured edge of absorption, by our tests.", "With spin–orbit coupling a gap in r²SCAN is usually too narrow, so it needn't be nearer the real one than the gap without."], "structure": {"cell": {"a": 5.191, "c": 5.333}, "sites": [["Ga", "1a", 0, 0, 0], ["Ac", "1d", "1/3", "2/3", 0.5], ["W", "1e", "2/3", "1/3", 0], ["O", "6l", 0.3415, 0.0556, 0.2052]], "relaxed_in": "r²SCAN", "starting_structure": "a calculated one from the Alexandria database"}, "values": {"r²SCAN_gap_without_the_coupling_eV": 3.1, "r²SCAN_gap_with_the_coupling_eV": 2.96, "valence_top_at": "near k = (0.11, 0.11, 0.08)", "conduction_bottom_at": "near k = (0.01, 0.01, 0)", "valence_spin_splitting_meV": 170, "conduction_spin_splitting_meV": 3, "conduction_spin_splitting_coefficient_α_eV_Å": 0.12}, "ground_state": {"method": "r²SCAN", "program": "dft", "energy_above_hull_meV_per_atom": 64, "magnetic_order": "none"}, "notes_on_the_results": {"notes": ["Without the coupling, neither edge is a threefold level that lies clear of the other bands, so no split-off energy is given.", "Spins at the valence edge: the band's two branches lie 169 meV apart. The edge is a valley away from the k-points at which time reversal makes them meet, so it has no linear coefficient. Of such points the band comes nearest to the edge at Γ, 185 meV lower, near which its branches part by 2αk, with α of 0.95 eV Å across [0 0 1] and 0.16 along it.", "Spins at the conduction edge: the band's two branches lie 3.1 meV apart. The edge lies 0.013 Å⁻¹ from Γ, where time reversal makes them meet, and under 1 meV lower than the band there. Near Γ they part by 2αk, with a linear coefficient α of 0.12 eV Å across [0 0 1] and under 0.05 along it. The spins point towards the point or away from it, in a radial pattern. Their component along any one axis makes up at most 47% of their squared length, with each direction of k weighted by its splitting squared. Rashba's pattern makes up 0% of the spins' squared length, with the same weights."]}, "run_times": {"this_property": ["r²SCAN+SOC single point with band energies (9 atoms, 81 k-points, with a search for the band edges over many further k-points): 45 s on 16 vCPUs (AMD EPYC)."]}}